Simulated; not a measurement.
{"material": "amorphous Ti₆₉Nb₁₉Bi₁₂ oxide", "nominal_atomic_percent": {"Bi": 3.95, "Nb": 6.26, "O": 67.05, "Ti": 22.73}, "how_its_cells_were_made": "The learned potential PET-MAD-S 1.6 cooled 6 melts of about 99 atoms (starting temperature 2900 to 3300 K) at 64 to 73 K/ps, with its pressure corrected to DFT's, to 45% of their starting temperature, and then to 300 K in a few ps. VASP, in r²SCAN+rVV10 without spin, then relaxed each glass's atoms and volume at 0 K. Springs kept the hot anions from pairing. So fast a quench leaves more disorder than a real glass has, and the composition may really crystallise or unmix.", "cell": "Number 2 of 6. One cell's values scatter about the glass's.", "atoms_in_the_cell": {"Bi": 4, "Nb": 6, "O": 65, "Ti": 22}, "structure": {"method": "A learned potential's quench, last relaxed in r²SCAN+rVV10 by our DFT code.", "cubic_cell_side_angstrom": 10.541, "positions_angstrom": {"Bi": [[4.21, 7.98, 10.3], [0.84, 3.0, 10.13], [9.22, 5.17, 7.76], [1.03, 4.39, 4.7]], "Nb": [[3.13, 1.77, 5.28], [2.67, 4.85, 7.81], [8.96, 2.66, 2.6], [2.26, 7.93, 6.9], [6.1, 1.41, 3.86], [3.67, 9.17, 3.85]], "O": [[8.09, 0.9, 9.95], [2.04, 5.21, 2.95], [7.85, 8.87, 9.9], [0.82, 4.34, 8.13], [3.77, 8.82, 5.97], [3.61, 6.91, 1.7], [0.02, 9.14, 9.39], [8.98, 3.63, 9.2], [2.68, 4.05, 6.14], [1.41, 1.82, 6.05], [4.9, 4.67, 1.43], [4.89, 4.33, 7.52], [3.73, 9.95, 2.21], [2.11, 8.12, 3.65], [7.12, 3.97, 6.23], [9.56, 0.39, 6.32], [6.52, 1.94, 8.41], [6.66, 1.28, 5.91], [9.59, 8.9, 1.3], [1.57, 6.67, 8.41], [0.02, 6.84, 3.05], [2.49, 2.88, 3.84], [6.04, 7.03, 0.63], [4.88, 10.46, 8.27], [8.9, 7.4, 5.25], [6.25, 0.43, 2.26], [1.07, 6.5, 5.73], [6.16, 6.25, 5.75], [2.22, 0.17, 4.49], [10.24, 9.55, 3.97], [1.77, 8.24, 0.54], [7.16, 6.17, 8.49], [4.61, 5.07, 3.74], [9.49, 6.66, 9.27], [9.1, 0.77, 1.77], [9.31, 4.45, 3.4], [3.2, 0.24, 10.43], [4.86, 2.05, 10.36], [3.91, 5.7, 9.47], [8.45, 6.07, 0.99], [7.86, 0.37, 4.08], [10.22, 1.86, 3.94], [6.92, 5.87, 3.39], [1.96, 1.03, 8.46], [5.05, 2.92, 5.0], [7.2, 3.03, 3.67], [0.71, 6.01, 0.69], [6.27, 4.19, 9.84], [7.21, 9.82, 7.61], [3.12, 3.3, 8.98], [0.92, 8.96, 6.08], [2.53, 8.97, 8.41], [10.26, 3.56, 1.4], [5.07, 7.85, 3.6], [4.59, 0.37, 4.64], [7.74, 2.88, 1.17], [3.58, 6.4, 6.93], [7.63, 8.42, 3.01], [6.58, 9.0, 5.49], [2.72, 3.52, 0.9], [5.31, 7.86, 8.13], [4.58, 2.16, 2.54], [0.39, 0.8, 10.53], [5.6, 9.91, 0.11], [4.06, 1.83, 6.99]], "Ti": [[7.88, 10.48, 5.97], [5.89, 2.77, 6.89], [0.08, 7.77, 4.73], [4.5, 4.1, 10.25], [0.6, 7.35, 9.81], [8.86, 9.76, 2.8], [1.63, 10.24, 9.63], [7.48, 2.86, 9.9], [1.8, 7.01, 2.05], [9.4, 10.17, 0.06], [3.74, 1.39, 8.85], [4.71, 0.74, 1.22], [6.7, 10.45, 9.29], [3.47, 3.85, 2.5], [7.18, 7.53, 4.48], [7.66, 7.05, 10.12], [6.22, 4.55, 4.6], [5.56, 6.03, 7.44], [9.82, 5.47, 1.91], [0.4, 0.59, 5.07], [5.34, 6.31, 2.38], [5.37, 9.24, 6.99]]}}, "density": {"method": "The volume that VASP's r²SCAN+rVV10 gave after the learned potential's quench.", "known_error": "It was 4% from the measured density (root mean square) in 45 oxide glasses and dense films.", "g_per_cm3": 4.94}, "thermal_conductivity": {"method": "Calculated by the harmonic theory of Allen and Feldman, in r²SCAN+rVV10 without spin, by our plane-wave PAW DFT code. That relaxed the cell's atoms again at its volume, to 0.003 eV/Å, and found its force constants by perturbation theory, at 500 eV and Γ. They were interpolated to 4×4×4 wavevectors, with the long-ranged forces of the Born charges. A mode's diffusivity sums its couplings to the others by the heat flux, and we gave that sum's delta function a Gaussian's standard deviation of 1.2 meV, which is four spacings of the lower half of the modes. The modes have Bose–Einstein statistics, and the structure is frozen at every temperature. Anharmonicity, the long free paths of sound waves, any electrons' heat and a film's interfaces are left out.", "known_error": "It usually reads low, and it failed its check on films. For about 55 bulk oxide glasses at room temperature, it gave a median 0.8 of the measured value, and 0.65 to 1.1 for eight in ten. About a quarter of those were measured as diffusivities, which we multiplied by our own heat capacities. For 19 oxide and nitride films the median was 0.8 too, but that range was 0.5 to 1.6, and it predicted the changes between one laboratory's films no better than assuming none. In–Zn and In–Ga–Zn oxides read 0.45 to 0.75, and no oxide of Hf or Zr could be checked. Other temperatures are nearly unchecked, and the cold values can be much lower still, as Si₃N₄'s was at 100 K.", "at_300_k_w_per_m_k": 1.05, "along_x_y_and_z_at_300_k_w_per_m_k": [1.05, 1.03, 1.06], "by_temperature_w_per_m_k": {"100 K": 0.455, "150 K": 0.68, "200 K": 0.846, "250 K": 0.964, "300 K": 1.05, "400 K": 1.15, "500 K": 1.21, "600 K": 1.25}}, "dielectric_response": {"method": "Perturbation theory in r²SCAN+rVV10 by our DFT code, on a shifted 2×2×2 mesh, with the ions' part from the harmonic modes at Γ. One soft mode can dominate that part in a cell.", "known_error": "These weren't themselves checked against measurements. In 356 oxide cells both constants were a median 2% above those of a method in VASP, whose static constant erred by about 25% against measured oxides. That one was 1.6 to 1.8 times too high for five of nine films with much La or Zr, and only 0.4 to 0.6 of the four highest measured constants, those of Nb₂O₅, SrTa₂O₆, LaLuO₃ and a bismuth borate.", "electronic_dielectric_constant": 5.68, "static_dielectric_constant": 36.8, "mean_born_charges_e": {"Bi": 4.71, "Nb": 6.55, "O": -2.72, "Ti": 5.38}}, "run_times": ["r²SCAN+rVV10 relaxation, perturbation theory with a field and Allen–Feldman sums in our DFT code (97 atoms): 562 s on 16 vCPUs (AMD EPYC)."]}